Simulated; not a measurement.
{"formula": "Ni2IrZn8", "space_group": "C2/m", "property": "Bader charges", "method": {"name": "r²SCAN, with Bader's analysis of the density", "program": "our DFT code", "known_error": "In our tests on over 100 crystals, our DFT code's and VASP's mean charges of an element differed by 0.01 e in the median, and by about 0.3 e at most, in perchlorates, where our DFT code's match a calculation with all the electrons."}, "notes": ["Sites are numbered by element in the order of the structure's list, and are given only where an element's atoms differ by 0.05 e or more.", "A Bader charge is not an oxidation state: in a salt it's usually smaller, and in an alloy it also counts how the atoms share the space.", "Our own script averages the atoms' charges, and gives any maximum of the density on a bond between two like atoms of a non-metal or metalloid to those atoms.", "Electrons between the atoms, as in an electride, count as an atom's unless the density has a maximum there.", "The values leave out spin–orbit coupling."], "structure": {"cell": {"a": 13.242, "b": 3.785, "c": 6.1, "beta": 111.1}, "sites": [["Ni", "4i", 0.273, 0, 0.351], ["Ir", "2a", 0, 0, 0], ["Zn", "4i", 0.1058, 0, 0.4586], ["Zn", "4i", 0.1813, 0, 0.9077], ["Zn", "4i", 0.3558, 0, 0.8006], ["Zn", "4i", 0.4555, 0, 0.2691]], "relaxed_in": "r²SCAN", "starting_structure": "a calculated one from the Alexandria database"}, "values": {"mean_charges_e": {"Ni": -0.31, "Ir": -1.09, "Zn": 0.21}, "charges_of_unlike_sites_e": {"Zn1": 0.21, "Zn2": 0.16, "Zn3": 0.3, "Zn4": 0.2}, "mean_basin_volumes_Å3": {"Ni": 12.8, "Ir": 19.8, "Zn": 12.2}}, "ground_state": {"method": "r²SCAN", "program": "our DFT code", "energy_above_hull_meV_per_atom": 32, "magnetic_order": "none"}, "run_times": {"this_property": ["Our DFT code, r²SCAN single point with Bader charges (11 atoms, 648 k-points): 24 s on 16 vCPUs (AMD EPYC)."]}}